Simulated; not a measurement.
{"material": "amorphous Al₀.₈B₀.₂O₁.₅ on monolayer MoS₂", "family": "amorphous insulators on monolayer channels", "design": {"channel": "MoS2", "host": "Al", "guest": "B", "share": 0.2, "nitrogen": 0}, "what": "one periodic stack of amorphous Al₀.₈B₀.₂O₁.₅ and monolayer MoS₂, with two interfaces", "formula": "Al45Mo12B11H8O88S24", "method": "A stack is periodic, with one perfect trigonal prismatic sheet of 12 formula units between the two faces of a film of the insulator. The film was melted and quenched alone by the learned potential PET-MAD, with every mass set to 25 u, and four hydrogens on each face, which extra anions balance (two H₂O in an oxide). Restraints kept it within 21 Å, the anions apart, and each hydrogen on an anion near its face. That potential, with D3's dispersion, laid the sheet on the film and set the stack's height. Then r²SCAN+rVV10 relaxed its atoms for up to about eight steps at Γ, and r²SCAN at one other k-point lined up the sheet and the film's middle by the potentials at their atoms. The insulator's edges are medians over 6 cells of the glass alone, which PET-MAD quenched and r²SCAN relaxed. They are from PBE0 with 1/ε∞ of exact exchange, in one snapshot of PET-MAD's zero-point and 300 K vibrations. The sheet is cut from the 2H crystal, as r²SCAN+rVV10 relaxes that. Its edges are the free sheet's in HSE06, each moved as spin–orbit coupling moves r²SCAN's. The code is our DFT code, but for the crystal, the spin–orbit shifts and the glass's ε∞, which are VASP's.", "check_against_measurements": {"summary": "This method failed its check, against 20 barriers for holes by photoemission on MoS₂ and WS₂ of one or more layers. A change of insulator was 1.31 eV off (root mean square), where 0.5 was allowed and predicting no change gives 1.28. The values were 1.0 eV off, and the worst, one each of TiO₂ and ZnO, 2.5 eV. Three changes of channel on silica were 0.95 eV off, against 0.57. Six conduction edges by internal photoemission were from 0.4 eV too low to 1.4 eV too high. These figures are from before hydrogen was tethered to the anions in the melt. The channel's gap, which the barrier for electrons subtracts, is unchecked, as are the density, the permittivity and the bonds.", "properties": {}}, "caveats": ["The barriers rest on the dipoles of the film's faces, which the potential and the assumed amount of hydrogen set, and the standard errors leave that out. The potential feels no long-range field, and nothing keeps a film unpolarised. So a stack's barriers are for the film's middle, between faces whose own can differ by 2 eV. An insulator that is grown on a sheet may meet it quite differently, and its screening of the sheet's gap isn't included.", "A stack has a gap if r²SCAN gives it over 0.3 eV at its one k-point. The others are averaged in, and the mean is unsound if they are the majority.", "By our own rule, a cell is partly crystallised if its cations' strongest Bragg peak is over half a perfect crystal's. Glassy ones have 0.15 to 0.4 of it, and some lie between.", "The hybrid's gaps of these glasses can miss those of real films by about 2 eV either way. Silica's is 9.9 eV against a measured 8.9 (Afanas'ev and Stesmans, 2000).", "The quick quench leaves defects in some films, such as molecules of water, or silicon with under four anions."], "against_photoemission": "This very pair wasn't compared. In the check's Al₂O₃ on monolayer MoS₂, the insulator's conduction edge over the channel's valence edge is 0.31 eV above one group's measured value, and the barrier for holes is 0.61 eV below one group's measured value. In the check's Al₂O₃ on multilayer MoS₂, the barrier for holes is within 0.1 eV of the median of 2 series of measurements (whose values span 0.0 eV). This design may miss by another amount.", "this_stack": {"electron_barrier_ev": 2.082, "hole_barrier_ev": 3.512, "r2scan_gap_at_one_k_point_ev": 2.105}, "mean_of_all_stacks": {"electron_barrier_ev": 2.609, "hole_barrier_ev": 2.985, "percent_with_a_gap": 100.0}, "partly_crystallised": false, "strongest_bragg_peak_of_the_cations": 0.153, "closest_pair_across_without_hydrogen": {"atoms": "S–O", "angstrom": 2.81}, "hydrogens_on_no_anion": 0, "oxygens_with_two_or_more_hydrogens": 1, "quench_ps": 14.4, "structure_from_learned_potential": {"lattice_angstrom": [[11.0, 0.0, 0.0], [-5.5, 9.526, 0.0], [0.0, 0.0, 25.004]], "sites_fractional": [["Mo", 0.1701, 0.6586, 0.0632], ["S", 0.8369, 0.3242, 0.0009], ["S", 0.8359, 0.3252, 0.1254], ["Mo", 0.3375, 0.9921, 0.0628], ["S", 0.0041, 0.6591, 0.001], ["S", 0.0039, 0.6577, 0.1256], ["Mo", 0.1707, 0.1581, 0.0639], ["S", 0.8396, 0.8253, 0.0022], ["S", 0.8375, 0.8242, 0.1262], ["Mo", 0.3374, 0.4908, 0.063], ["S", 0.0038, 0.1573, 0.0023], ["S", 0.0042, 0.1584, 0.1264], ["Mo", 0.504, 0.8254, 0.0635], ["S", 0.1684, 0.4898, 0.0015], ["S", 0.1694, 0.4907, 0.1246], ["Mo", 0.5041, 0.3245, 0.0625], ["S", 0.1697, 0.9917, 0.0014], ["S", 0.1721, 0.9921, 0.1257], ["Mo", 0.6725, 0.6582, 0.0631], ["S", 0.3359, 0.3238, 0.0009], ["S", 0.3385, 0.3257, 0.1255], ["Mo", 0.8377, 0.9912, 0.0642], ["S", 0.5056, 0.6591, 0.0014], ["S", 0.5049, 0.6583, 0.125], ["Mo", 0.67, 0.1585, 0.0632], ["S", 0.3374, 0.8246, 0.001], ["S", 0.3371, 0.826, 0.1253], ["Mo", 0.8377, 0.4915, 0.0627], ["S", 0.5043, 0.158, 0.0004], ["S", 0.5035, 0.1587, 0.125], ["Mo", 0.0047, 0.8248, 0.064], ["S", 0.6717, 0.4918, 0.0003], ["S", 0.6715, 0.4914, 0.1247], ["Mo", 0.0018, 0.3229, 0.0637], ["S", 0.6714, 0.9919, 0.0016], ["S", 0.6696, 0.9923, 0.1258], ["O", 0.5368, 0.4278, 0.5691], ["Al", 0.638, 0.811, 0.4634], ["O", 0.2056, 0.8034, 0.3998], ["O", 0.3398, 0.6618, 0.2236], ["Al", 0.0701, 0.0315, 0.3536], ["O", 0.1563, 0.5315, 0.4361], ["O", 0.718, 0.7833, 0.4], ["O", 0.9035, 0.3752, 0.6686], ["Al", 0.576, 0.3324, 0.6219], ["O", 0.5493, 0.0347, 0.7807], ["O", 0.2016, 0.9505, 0.6455], ["O", 0.2499, 0.0171, 0.8166], ["O", 0.5985, 0.4358, 0.2474], ["B", 0.1363, 0.806, 0.4465], ["O", 0.5719, 0.5335, 0.8586], ["O", 0.2702, 0.3186, 0.6073], ["Al", 0.066, 0.5246, 0.5005], ["Al", 0.8182, 0.0778, 0.5502], ["O", 0.8106, 0.9009, 0.8939], ["Al", 0.3635, 0.9866, 0.623], ["O", 0.1652, 0.1057, 0.7089], ["Al", 0.5852, 0.9559, 0.8365], ["O", 0.4653, 0.678, 0.4217], ["B", 0.9315, 0.4442, 0.3161], ["B", 0.8408, 0.1959, 0.7497], ["Al", 0.1839, 0.3733, 0.328], ["O", 0.7674, 0.3439, 0.4078], ["O", 0.0588, 0.826, 0.7513], ["O", 0.7598, 0.5109, 0.4936], ["O", 0.6108, 0.9287, 0.4088], ["O", 0.5491, 0.1333, 0.2679], ["O", 0.8083, 0.5451, 0.6629], ["Al", 0.4838, 0.6183, 0.8475], ["O", 0.0496, 0.4173, 0.8357], ["O", 0.8941, 0.362, 0.4854], ["Al", 0.4097, 0.3128, 0.3964], ["O", 0.5499, 0.4374, 0.4353], ["O", 0.6407, 0.6786, 0.5092], ["Al", 0.3898, 0.1416, 0.5341], ["Al", 0.4835, 0.4568, 0.2928], ["B", 0.8233, 0.7624, 0.38], ["O", 0.5444, 0.2445, 0.5027], ["O", 0.4473, 0.9742, 0.4543], ["Al", 0.0751, 0.9171, 0.6939], ["Al", 0.1416, 0.8329, 0.814], ["O", 0.9294, 0.797, 0.5481], ["Al", 0.9168, 0.6542, 0.5216], ["O", 0.558, 0.7907, 0.8342], ["Al", 0.6186, 0.3039, 0.2865], ["O", 0.3267, 0.5179, 0.8005], ["Al", 0.6084, 0.7503, 0.5702], ["O", 0.4212, 0.1514, 0.7452], ["Al", 0.7159, 0.2957, 0.5205], ["Al", 0.216, 0.5753, 0.8369], ["O", 0.9797, 0.1392, 0.8859], ["O", 0.1923, 0.5294, 0.5427], ["O", 0.5423, 0.8329, 0.5235], ["O", 0.9314, 0.5524, 0.7634], ["O", 0.9633, 0.7508, 0.841], ["O", 0.9766, 0.5589, 0.5606], ["Al", 0.2324, 0.1497, 0.6404], ["O", 0.7465, 0.0699, 0.8643], ["O", 0.4821, 0.9815, 0.6635], ["O", 0.8012, 0.9744, 0.4832], ["O", 0.5373, 0.6284, 0.3144], ["Al", 0.9251, 0.9065, 0.5941], ["O", 0.3124, 0.418, 0.278], ["O", 0.0057, 0.5732, 0.3385], ["Al", 0.5698, 0.7693, 0.3633], ["O", 0.9162, 0.8404, 0.6588], ["O", 0.3253, 0.1379, 0.4229], ["B", 0.5186, 0.9744, 0.4107], ["O", 0.4813, 0.0215, 0.3647], ["O", 0.4019, 0.1711, 0.6084], ["O", 0.2878, 0.3752, 0.3895], ["O", 0.4138, 0.5996, 0.5806], ["O", 0.6233, 0.6598, 0.6301], ["O", 0.7579, 0.6961, 0.7424], ["Al", 0.8803, 0.4735, 0.6171], ["O", 0.0548, 0.177, 0.3322], ["O", 0.7233, 0.3455, 0.5873], ["O", 0.6659, 0.4286, 0.7691], ["Al", 0.316, 0.5183, 0.4328], ["O", 0.2135, 0.0236, 0.3331], ["O", 0.7992, 0.39, 0.2979], ["O", 0.8479, 0.662, 0.2577], ["B", 0.3162, 0.5358, 0.54], ["O", 0.7437, 0.0609, 0.3126], ["Al", 0.5568, 0.0983, 0.7147], ["Al", 0.5812, 0.4979, 0.5042], ["O", 0.8048, 0.4678, 0.864], ["O", 0.6882, 0.1198, 0.5267], ["Al", 0.1552, 0.6244, 0.3763], ["O", 0.4961, 0.4007, 0.6683], ["O", 0.5031, 0.3343, 0.3358], ["O", 0.8095, 0.2934, 0.7703], ["B", 0.3007, 0.3843, 0.7911], ["Al", 0.6337, 0.421, 0.8424], ["O", 0.2551, 0.5697, 0.3391], ["O", 0.1899, 0.2611, 0.8104], ["Al", 0.7291, 0.4821, 0.4217], ["O", 0.9293, 0.1637, 0.7722], ["Al", 0.5191, 0.3374, 0.7298], ["B", 0.8497, 0.2309, 0.6558], ["O", 0.0518, 0.6809, 0.4733], ["O", 0.7753, 0.1394, 0.6997], ["Al", 0.8882, 0.6869, 0.7748], ["Al", 0.153, 0.2189, 0.5535], ["O", 0.3459, 0.469, 0.4986], ["O", 0.0824, 0.0842, 0.4279], ["O", 0.5057, 0.2492, 0.8509], ["O", 0.9238, 0.8668, 0.3497], ["O", 0.4544, 0.9795, 0.8725], ["O", 0.2403, 0.1506, 0.5091], ["O", 0.4881, 0.8226, 0.3108], ["O", 0.9977, 0.3603, 0.3156], ["O", 0.0768, 0.0746, 0.5988], ["Al", 0.7582, 0.6802, 0.6743], ["Al", 0.9003, 0.4358, 0.8183], ["Al", 0.4424, 0.0925, 0.8199], ["Al", 0.7944, 0.4203, 0.7209], ["O", 0.6289, 0.2773, 0.6869], ["O", 0.7712, 0.9172, 0.5851], ["Al", 0.387, 0.6422, 0.2868], ["O", 0.8986, 0.2184, 0.4121], ["O", 0.2049, 0.7208, 0.8249], ["O", 0.8217, 0.64, 0.3897], ["O", 0.8687, 0.1924, 0.6084], ["O", 0.3801, 0.9763, 0.5531], ["B", 0.8538, 0.3089, 0.4331], ["O", 0.3314, 0.5901, 0.8907], ["Al", 0.8969, 0.1838, 0.3366], ["Al", 0.3118, 0.9964, 0.3785], ["B", 0.8426, 0.0355, 0.8826], ["O", 0.1508, 0.9271, 0.4645], ["Al", 0.9487, 0.1118, 0.4556], ["Al", 0.2604, 0.1523, 0.7708], ["O", 0.3802, 0.3501, 0.7609], ["Al", 0.5167, 0.9735, 0.5166], ["Al", 0.0256, 0.2413, 0.8303], ["O", 0.0049, 0.1945, 0.5187], ["Al", 0.5697, 0.0099, 0.3028], ["B", 0.1957, 0.0749, 0.4562], ["Al", 0.4537, 0.4842, 0.6166], ["H", 0.8582, 0.7497, 0.2702], ["H", 0.8946, 0.6382, 0.2853], ["H", 0.2802, 0.5751, 0.2054], ["H", 0.692, 0.5238, 0.2444], ["H", 0.7187, 0.8349, 0.8798], ["H", 0.3462, 0.6482, 0.9216], ["H", 0.9228, 0.6773, 0.8681], ["H", 0.4762, 0.0239, 0.9071]]}, "structure_after_r2scan": {"lattice_angstrom": [[11.0, 0.0, 0.0], [-5.5, 9.526, 0.0], [0.0, 0.0, 25.004]], "sites_fractional": [["Mo", 0.1907, 0.6136, 0.0614], ["S", 0.8576, 0.2791, 0.9993], ["S", 0.8571, 0.2807, 0.1245], ["Mo", 0.3574, 0.9481, 0.0608], ["S", 0.0243, 0.6136, 0.9985], ["S", 0.0245, 0.6135, 0.1238], ["Mo", 0.1911, 0.1137, 0.0621], ["S", 0.8574, 0.7806, 0.9993], ["S", 0.8582, 0.7795, 0.1244], ["Mo", 0.3579, 0.4469, 0.0619], ["S", 0.0237, 0.1115, 0.0005], ["S", 0.0243, 0.1128, 0.1251], ["Mo", 0.5242, 0.7802, 0.0624], ["S", 0.1892, 0.4444, 0.9997], ["S", 0.19, 0.4462, 0.1237], ["Mo", 0.5246, 0.2814, 0.0614], ["S", 0.1902, 0.9478, 0.9987], ["S", 0.1913, 0.9466, 0.124], ["Mo", 0.6914, 0.6136, 0.0617], ["S", 0.357, 0.2806, 0.9991], ["S", 0.3585, 0.2808, 0.1243], ["Mo", 0.8573, 0.9461, 0.0626], ["S", 0.5248, 0.6141, 0.9995], ["S", 0.5247, 0.6134, 0.1246], ["Mo", 0.6911, 0.1138, 0.0623], ["S", 0.3586, 0.7806, 0.9994], ["S", 0.3569, 0.783, 0.1232], ["Mo", 0.8579, 0.4468, 0.0612], ["S", 0.5264, 0.1154, 0.9994], ["S", 0.5232, 0.114, 0.1239], ["Mo", 0.0244, 0.7802, 0.0614], ["S", 0.6913, 0.4477, 0.9988], ["S", 0.6923, 0.4469, 0.1237], ["Mo", 0.0229, 0.2784, 0.0622], ["S", 0.6907, 0.9467, 0.0004], ["S", 0.6903, 0.9468, 0.1252], ["O", 0.5345, 0.4373, 0.5684], ["Al", 0.6348, 0.8183, 0.4647], ["O", 0.2027, 0.8078, 0.3984], ["O", 0.3368, 0.651, 0.2215], ["Al", 0.0614, 0.036, 0.3543], ["O", 0.1363, 0.5269, 0.4338], ["O", 0.6982, 0.7737, 0.4015], ["O", 0.9089, 0.3973, 0.6677], ["Al", 0.574, 0.3423, 0.623], ["O", 0.5315, 0.0552, 0.7861], ["O", 0.1934, 0.9676, 0.6459], ["O", 0.2416, 0.0331, 0.8169], ["O", 0.586, 0.4335, 0.247], ["B", 0.1349, 0.814, 0.4449], ["O", 0.5747, 0.557, 0.856], ["O", 0.2705, 0.3343, 0.6085], ["Al", 0.0596, 0.5386, 0.4991], ["Al", 0.8263, 0.0964, 0.5507], ["O", 0.8223, 0.9277, 0.891], ["Al", 0.3549, 0.9974, 0.6248], ["O", 0.1524, 0.1203, 0.7091], ["Al", 0.5785, 0.9753, 0.8392], ["O", 0.4441, 0.6665, 0.426], ["B", 0.9221, 0.4483, 0.3153], ["B", 0.8601, 0.213, 0.7488], ["Al", 0.174, 0.3753, 0.3286], ["O", 0.7665, 0.3539, 0.4074], ["O", 0.0527, 0.8376, 0.751], ["O", 0.7646, 0.5304, 0.4913], ["O", 0.5925, 0.9193, 0.4103], ["O", 0.5379, 0.1324, 0.2699], ["O", 0.8025, 0.5565, 0.6627], ["Al", 0.484, 0.6406, 0.8475], ["O", 0.0499, 0.4389, 0.8371], ["O", 0.8879, 0.369, 0.4863], ["Al", 0.4057, 0.3221, 0.3977], ["O", 0.5454, 0.4442, 0.4375], ["O", 0.6351, 0.685, 0.5105], ["Al", 0.3916, 0.1537, 0.5349], ["Al", 0.4723, 0.4551, 0.2928], ["B", 0.8091, 0.7644, 0.3797], ["O", 0.5476, 0.2538, 0.5031], ["O", 0.443, 0.9824, 0.4569], ["Al", 0.0672, 0.9328, 0.6948], ["Al", 0.1345, 0.848, 0.8137], ["O", 0.9295, 0.8122, 0.5481], ["Al", 0.9179, 0.6708, 0.5209], ["O", 0.5561, 0.8125, 0.8332], ["Al", 0.6094, 0.3047, 0.2867], ["O", 0.3249, 0.5388, 0.8019], ["Al", 0.6088, 0.7643, 0.5706], ["O", 0.4045, 0.1709, 0.7408], ["Al", 0.7146, 0.2963, 0.5231], ["Al", 0.2154, 0.5974, 0.8383], ["O", 0.9727, 0.171, 0.893], ["O", 0.2141, 0.6023, 0.5357], ["O", 0.5402, 0.8407, 0.524], ["O", 0.9247, 0.5617, 0.7635], ["O", 0.9566, 0.7635, 0.8402], ["O", 0.9728, 0.5709, 0.5596], ["Al", 0.2233, 0.1633, 0.6395], ["O", 0.7364, 0.0863, 0.8693], ["O", 0.4645, 0.9892, 0.6697], ["O", 0.799, 0.9813, 0.4813], ["O", 0.5224, 0.6243, 0.3161], ["Al", 0.9286, 0.9257, 0.5933], ["O", 0.3001, 0.4103, 0.2792], ["O", 0.9974, 0.5787, 0.3367], ["Al", 0.5467, 0.7577, 0.3668], ["O", 0.9117, 0.855, 0.658], ["O", 0.3238, 0.1455, 0.4209], ["B", 0.5069, 0.9734, 0.4128], ["O", 0.4723, 0.0211, 0.3662], ["O", 0.3993, 0.1835, 0.6091], ["O", 0.2772, 0.3769, 0.392], ["O", 0.4074, 0.608, 0.5796], ["O", 0.6198, 0.6734, 0.6292], ["O", 0.7526, 0.7068, 0.7417], ["Al", 0.8775, 0.4889, 0.6166], ["O", 0.0458, 0.1815, 0.3332], ["O", 0.7211, 0.3573, 0.5878], ["O", 0.6603, 0.4361, 0.7693], ["Al", 0.2923, 0.5099, 0.4377], ["O", 0.1998, 0.021, 0.3325], ["O", 0.7897, 0.3923, 0.2971], ["O", 0.839, 0.6646, 0.2566], ["B", 0.3035, 0.5555, 0.5417], ["O", 0.7344, 0.0638, 0.3149], ["Al", 0.5226, 0.1097, 0.72], ["Al", 0.5938, 0.5097, 0.5054], ["O", 0.7937, 0.4697, 0.8634], ["O", 0.6851, 0.1231, 0.5292], ["Al", 0.146, 0.627, 0.3745], ["O", 0.5016, 0.4195, 0.6675], ["O", 0.4972, 0.3383, 0.3372], ["O", 0.8142, 0.3032, 0.7675], ["B", 0.3001, 0.4056, 0.7923], ["Al", 0.6273, 0.4356, 0.8422], ["O", 0.2442, 0.5708, 0.3373], ["O", 0.195, 0.283, 0.815], ["Al", 0.7249, 0.4891, 0.4205], ["O", 0.9356, 0.1778, 0.7797], ["Al", 0.5128, 0.3571, 0.7299], ["B", 0.8726, 0.2566, 0.6542], ["O", 0.0453, 0.69, 0.4709], ["O", 0.8273, 0.1643, 0.6966], ["Al", 0.8817, 0.6961, 0.7742], ["Al", 0.1668, 0.2513, 0.5479], ["O", 0.2856, 0.4421, 0.507], ["O", 0.0814, 0.0918, 0.428], ["O", 0.4858, 0.2695, 0.8501], ["O", 0.9087, 0.8773, 0.3528], ["O", 0.4483, 0.9951, 0.8791], ["O", 0.2443, 0.1618, 0.5075], ["O", 0.4767, 0.8214, 0.3119], ["O", 0.9882, 0.3642, 0.3156], ["O", 0.0778, 0.0956, 0.5941], ["Al", 0.7542, 0.6933, 0.6735], ["Al", 0.8938, 0.4436, 0.8179], ["Al", 0.4272, 0.1043, 0.83], ["Al", 0.791, 0.4266, 0.7202], ["O", 0.6253, 0.2834, 0.688], ["O", 0.7727, 0.934, 0.5847], ["Al", 0.3781, 0.643, 0.2864], ["O", 0.8921, 0.2244, 0.4127], ["O", 0.2051, 0.743, 0.8256], ["O", 0.8118, 0.6427, 0.3855], ["O", 0.8842, 0.2251, 0.6039], ["O", 0.3796, 0.9881, 0.5555], ["B", 0.8501, 0.3169, 0.4335], ["O", 0.3337, 0.6151, 0.8916], ["Al", 0.888, 0.1887, 0.3375], ["Al", 0.3047, 0.0022, 0.3771], ["B", 0.8401, 0.06, 0.8852], ["O", 0.1519, 0.9357, 0.4631], ["Al", 0.9469, 0.1189, 0.4551], ["Al", 0.2529, 0.1714, 0.7706], ["O", 0.372, 0.3723, 0.7578], ["Al", 0.5122, 0.9791, 0.5189], ["Al", 0.0314, 0.2652, 0.8359], ["O", 0.0054, 0.2079, 0.5162], ["Al", 0.5604, 0.0095, 0.3047], ["B", 0.1964, 0.084, 0.4556], ["Al", 0.4511, 0.4955, 0.6155], ["H", 0.8501, 0.7561, 0.2631], ["H", 0.8821, 0.6477, 0.2875], ["H", 0.2812, 0.5615, 0.2044], ["H", 0.6781, 0.5205, 0.2416], ["H", 0.7326, 0.858, 0.8765], ["H", 0.3488, 0.6758, 0.922], ["H", 0.9172, 0.7014, 0.8706], ["H", 0.4727, 0.0318, 0.9152]]}, "definitions": "The barrier for holes is the channel's valence edge less the insulator's, and that for electrons is the insulator's conduction edge less the channel's. By our own rule, the glass's valence edge passes over one filled level for every 20 anions, which in oxides usually puts it 0.2 to 0.7 eV under the highest, and with nitrogen can put it further. Its conduction edge passes over up to as many empty levels that are spread over fewer than ten atoms.", "run_times": ["r²SCAN and HSE06 on the channel in our DFT code, 2 runs (3 to 12 atoms): 8 to 30 s each on 16 vCPUs (AMD EPYC, Intel Xeon).", "melt, quench and vibrations of the glass with PET-MAD, 6 runs (125 atoms): 2,218 to 2,417 s each on 4 vCPUs (AMD EPYC).", "r²SCAN relaxation of the glass in our DFT code, 6 runs (125 atoms): 104 to 280 s each on 16 vCPUs (AMD EPYC).", "levels of the glass in our DFT code, once with HSE06 and twice with dielectric-dependent PBE0, 6 runs (125 atoms): 142 to 406 s each on 16 vCPUs (AMD EPYC, Intel Xeon).", "melt and quench of the film with PET-MAD, 16 runs (152 atoms): 932 to 2,640 s each on 4 vCPUs (AMD EPYC, Intel Xeon).", "relaxation of the sheet on the film with PET-MAD and D3, 16 runs (188 atoms): 267 to 714 s each on 4 vCPUs (AMD EPYC, Intel Xeon).", "r²SCAN+rVV10 relaxation of the stack in our DFT code, 16 runs (188 atoms): 43 to 129 s each on 16 vCPUs (AMD EPYC, Intel Xeon)."]}